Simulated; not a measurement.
{"material": "PdSn₄ on Ge(111)", "family": "metallic compounds on silicon and germanium", "design": {"semiconductor": "Ge", "face": "(111)", "contact": "PdSn4"}, "name": "PdSn₄ on Ge(111)", "semiconductor": "Ge", "semiconductor_face": "(111)", "contact": "PdSn4", "contact_structure": "relaxed from COD 1536196", "contact_space_group": "Ccce", "spin": "none, so any magnetic order is left out", "terminating_element": null, "segregated_element": null, "method": "Periodic cells of alternating semiconductor and contact, each with two interfaces and its own orientation of the contact, which takes the strain. The learned potential PET-MAD chose each cell's endings and arrangement. Our DFT code then relaxed all but the semiconductor's middle in r²SCAN (PAW, 480 eV). That build's own runs of the bulk crystals set its energies and levels against tables of the crystals' lattices, energies of formation and HSE06 band edges. Those tables and the comparison with measurements were made beforehand, with older builds of our DFT code. The potential searched each cell twice, on slabs with 6 and with 12 Å of the contact, and the first structure was kept unless the second was over 0.02 J/m² lower by that potential. A barrier joins r²SCAN's Fermi level to the bulk's HSE06 band edges through the electrostatic potential in that middle, with spin–orbit coupling in the valence edge. It and the interface energy are means of the cell's two interfaces. The interface energy is against the bulk semiconductor and the strained contact, whose strain energy is the learned potential's, at the chemical potentials given, which are in the middle of any range that is left free, and against the pure element for any added atoms. That with no reservoir has each cell at the potentials that favour it least, of those that the two crystals allow. A relaxation has settled once its forces are under 0.12 eV/Å and the next step promises under 0.03 eV, or once they are under 0.35 eV/Å and two steps have gained under 0.03 eV.", "check_against_measurements": {"summary": "This method failed its comparison with measurements on such contacts. Against published barriers of 12 compound contacts on Si and Ge, half of them sputtered nitrides and most with one reading, it was 0.30 eV off (root mean square). The difference between two contacts was 0.36 eV off, which is worse than the 0.26 eV of predicting none, and had the right sign in only 7 of 18 pairs that differ by 0.2 eV or more. Three of the nitrides, including the worst miss, had an amorphous layer at the interface, which the calculation lacks, but it fails without them too. SiGe and interface energies are unchecked. So these values are this method's, and aren't known to be a real contact's.", "properties": {}}, "known_limit": "In the comparison with measurements, six of the seven contacts on Ge whose electron barriers were calculated under 0.35 eV measure 0.49 to 0.60 eV. So a low calculated electron barrier on Ge, or a high one for holes, is probably not a real contact's.", "notes": ["every interface is clean and at 0 K; the search lets the outer 3 to 4 Å of each crystal mix, which for a reactive metal can take up most or all of the contact, as that may be only 11 Å thick", "the search is short and can miss the lowest arrangement, and the barriers have no image lowering or band bending", "the k-mesh is shifted to leave out the zone's centre, so states at a band's very edge aren't sampled; a negative barrier means that the Fermi level lies in the band, and its size is rough", "VASP supplied the band edges' small steps from the k-mesh to the true extrema, and the spin–orbit shift"], "caution": "Some of these results are doubtful; see the notes after them.", "electron_barrier_eV": 0.72, "hole_barrier_eV": -0.07, "hse06_band_gap_eV": 0.65, "interface_energy_J_per_m2": 0.46, "interface_energy_with_no_reservoir_J_per_m2": 0.52, "values_are": "means over the cells", "cells_without_a_result": 0, "barrier_standard_error_eV": 0.1, "barrier_standard_error_is": "from the 0.14 eV by which such a contact's cells usually scatter", "chemical_potentials_against_the_elements_eV": {"Ge": 0.0, "Pd": -0.63, "Sn": -0.16}, "cells": [{"contact_face": "(110)", "contact_strains_percent": [4.9, -6.4], "area_angstrom2": 83.7, "formula": "Ge96Pd10Sn34", "electron_barrier_eV": 0.72, "hole_barrier_eV": -0.07, "interface_energy_J_per_m2": 0.45, "k_mesh": [4, 2, 1], "largest_force_eV_per_angstrom": 0.101, "relaxation_settled": true, "thickest_mixed_layer_angstrom": 0.0, "contact_atoms": 44, "contact_atoms_over_3.6_angstrom_from_the_semiconductors": 31, "structure_from_the_learned_potential": {"lattice_angstrom": [[0.0, 6.951, 0.0], [-12.04, 0.0, 0.0], [-1.059, -0.898, 39.835]], "species": ["Sn", "Sn", "Pd", "Pd", "Sn", "Sn", "Sn", "Sn", "Pd", "Pd", "Sn", "Sn", "Sn", "Sn", "Ge", "Ge", "Ge", "Ge", "Ge", "Ge", "Ge", "Ge", "Ge", "Ge", "Ge", "Ge", "Ge", "Ge", "Ge", "Ge", "Ge", "Ge", "Ge", "Ge", "Ge", "Ge", "Ge", "Ge", "Ge", "Ge", "Ge", "Ge", "Ge", "Ge", "Ge", "Ge", "Ge", "Ge", "Ge", "Ge", "Ge", "Ge", "Ge", "Ge", "Ge", "Ge", "Ge", "Ge", "Ge", "Ge", "Ge", "Ge", "Ge", "Ge", "Ge", "Ge", "Ge", "Ge", "Ge", "Ge", "Ge", "Ge", "Ge", "Ge", "Ge", "Ge", "Ge", "Ge", "Ge", "Ge", "Ge", "Ge", "Ge", "Ge", "Ge", "Ge", "Ge", "Ge", "Ge", "Ge", "Ge", "Ge", "Ge", "Ge", "Ge", "Ge", "Ge", "Ge", "Ge", "Ge", "Ge", "Ge", "Ge", "Ge", "Ge", "Ge", "Ge", "Ge", "Ge", "Ge", "Pd", "Sn", "Sn", "Sn", "Sn", "Sn", "Pd", "Pd", "Pd", "Sn", "Sn", "Sn", "Sn", "Sn", "Sn", "Sn", "Sn", "Sn", "Sn", "Sn", "Pd", "Pd", "Sn", "Sn", "Sn", "Sn", "Sn", "Sn", "Sn", "Sn"], "cartesian_positions_angstrom": [[-0.47, 2.135, -17.395], [-6.568, 2.174, -17.304], [-10.945, 4.139, -18.104], [-4.944, 4.146, -16.241], [-9.96, 3.297, -15.676], [-2.34, 3.645, -15.25], [-3.717, -0.363, -15.673], [-8.472, 0.239, -15.52], [-1.337, 6.054, -14.575], [-7.478, 2.606, -14.735], [-6.657, 5.158, -14.449], [-0.196, 1.59, -14.383], [-10.723, 5.751, -14.305], [-4.824, 2.055, -14.413], [-1.908, 5.846, -12.147], [-7.941, 2.387, -12.225], [-12.02, 2.283, -11.819], [-6.013, 5.772, -11.906], [-10.043, 5.82, -11.762], [-4.048, 2.333, -11.858], [-1.998, 3.545, -11.159], [-7.994, 0.099, -11.158], [-3.947, 6.922, -11.158], [-9.947, 3.443, -11.131], [-0.028, 6.934, -10.934], [-6.06, 3.476, -11.012], [-2.009, 3.486, -8.668], [-8.012, 6.977, -8.667], [-4.003, 6.937, -8.667], [-10.008, 3.458, -8.648], [-0.007, 6.944, -8.518], [-6.027, 3.478, -8.573], [-2.025, 1.172, -7.786], [-6.005, 1.149, -7.792], [-12.03, 4.604, -7.787], [-4.004, 4.637, -7.788], [-10.015, 1.157, -7.779], [-8.032, 4.658, -7.793], [-6.02, 1.158, -5.325], [-8.027, 4.634, -5.325], [-2.007, 1.158, -5.325], [-4.013, 4.634, -5.325], [-10.033, 1.158, -5.325], [0.0, 4.634, -5.325], [-4.013, 2.317, -4.506], [-6.02, 5.793, -4.506], [0.0, 2.317, -4.506], [-2.007, 5.793, -4.506], [-8.027, 2.317, -4.506], [-10.033, 5.793, -4.506], [-4.013, 2.317, -2.048], [-6.02, 5.793, -2.048], [0.0, 2.317, -2.048], [-2.007, 5.793, -2.048], [-8.027, 2.317, -2.048], [-10.033, 5.793, -2.048], [-2.007, 3.476, -1.229], [-4.013, 6.951, -1.229], [-10.033, 3.476, -1.229], [0.0, 6.951, -1.229], [-6.02, 3.476, -1.229], [-8.027, 6.951, -1.229], [-2.007, 3.476, 1.229], [-4.013, 6.951, 1.229], [-10.033, 3.476, 1.229], [0.0, 6.951, 1.229], [-6.02, 3.476, 1.229], [-8.027, 6.951, 1.229], [0.0, 4.634, 2.048], [-2.007, 1.158, 2.048], [-8.027, 4.634, 2.048], [-10.033, 1.158, 2.048], [-4.013, 4.634, 2.048], [-6.02, 1.158, 2.048], [0.0, 4.634, 4.506], [-2.007, 1.158, 4.506], [-8.027, 4.634, 4.506], [-10.033, 1.158, 4.506], [-4.013, 4.634, 4.506], [-6.02, 1.158, 4.506], [-10.033, 5.793, 5.325], [0.0, 2.317, 5.325], [-6.02, 5.793, 5.325], [-8.027, 2.317, 5.325], [-2.007, 5.793, 5.325], [-4.013, 2.317, 5.325], [-8.054, 2.31, 7.778], [-6.044, 5.8, 7.774], [-10.036, 5.795, 7.804], [-4.018, 2.316, 7.775], [-1.986, 5.79, 7.796], [0.003, 2.324, 7.806], [-6.042, 3.471, 8.549], [-10.032, 3.48, 8.665], [-8.039, 0.008, 8.649], [-4.017, 6.938, 8.568], [0.012, 6.965, 8.676], [-2.018, 3.469, 8.642], [-6.041, 3.474, 10.981], [-9.99, 3.465, 11.149], [-8.031, 6.94, 11.133], [-4.026, -0.01, 11.015], [0.034, 6.972, 11.179], [-2.038, 3.475, 11.123], [-9.976, 1.127, 12.165], [-7.942, 4.64, 12.04], [-6.011, 1.175, 11.86], [-12.053, 4.623, 11.94], [-2.038, 1.13, 11.928], [-4.08, 4.632, 11.883], [-7.583, 4.814, 14.478], [-9.768, -0.602, 14.774], [-9.397, 2.799, 14.504], [-4.889, 4.39, 14.439], [-5.464, 1.466, 14.482], [-2.658, 0.76, 14.526], [-9.98, 1.297, 16.638], [0.315, 5.977, 16.783], [-5.607, 6.2, 16.444], [-7.374, 1.293, 16.732], [0.074, 4.226, 14.588], [-7.465, 4.311, 17.08], [-0.597, 1.696, 16.325], [-2.335, 5.183, 15.946], [-10.513, 3.736, 17.85], [-3.746, 0.879, 17.661], [-10.078, -0.142, 18.913], [-1.362, -0.526, 18.931], [-6.436, -0.434, 19.15], [-6.624, 2.608, 19.53], [-2.632, 4.466, 20.328], [-8.455, 4.654, 19.633], [-1.036, 2.566, 19.278], [-4.053, 3.892, 18.119], [-4.251, 2.611, 21.531], [-9.736, 2.346, 20.656], [-4.225, 6.481, 21.262], [-10.489, 5.458, 21.575], [-1.585, 5.177, 22.698], [-7.293, 5.191, 22.092]]}, "structure_relaxed_in_r2scan": {"lattice_angstrom": [[0.0, 6.951, 0.0], [-12.04, 0.0, 0.0], [-1.047, -0.875, 39.825]], "species": ["Sn", "Sn", "Pd", "Pd", "Sn", "Sn", "Sn", "Sn", "Pd", "Pd", "Sn", "Sn", "Sn", "Sn", "Ge", "Ge", "Ge", "Ge", "Ge", "Ge", "Ge", "Ge", "Ge", "Ge", "Ge", "Ge", "Ge", "Ge", "Ge", "Ge", "Ge", "Ge", "Ge", "Ge", "Ge", "Ge", "Ge", "Ge", "Ge", "Ge", "Ge", "Ge", "Ge", "Ge", "Ge", "Ge", "Ge", "Ge", "Ge", "Ge", "Ge", "Ge", "Ge", "Ge", "Ge", "Ge", "Ge", "Ge", "Ge", "Ge", "Ge", "Ge", "Ge", "Ge", "Ge", "Ge", "Ge", "Ge", "Ge", "Ge", "Ge", "Ge", "Ge", "Ge", "Ge", "Ge", "Ge", "Ge", "Ge", "Ge", "Ge", "Ge", "Ge", "Ge", "Ge", "Ge", "Ge", "Ge", "Ge", "Ge", "Ge", "Ge", "Ge", "Ge", "Ge", "Ge", "Ge", "Ge", "Ge", "Ge", "Ge", "Ge", "Ge", "Ge", "Ge", "Ge", "Ge", "Ge", "Ge", "Ge", "Pd", "Sn", "Sn", "Sn", "Sn", "Sn", "Pd", "Pd", "Pd", "Sn", "Sn", "Sn", "Sn", "Sn", "Sn", "Sn", "Sn", "Sn", "Sn", "Sn", "Pd", "Pd", "Sn", "Sn", "Sn", "Sn", "Sn", "Sn", "Sn", "Sn"], "cartesian_positions_angstrom": [[-0.423, 2.104, -17.301], [-6.572, 2.149, -17.268], [-10.926, 4.112, -18.113], [-4.976, 4.129, -16.193], [-9.946, 3.299, -15.657], [-2.382, 3.636, -15.181], [-3.731, -0.358, -15.638], [-8.501, 0.239, -15.462], [-1.341, 6.036, -14.572], [-7.481, 2.617, -14.701], [-6.644, 5.188, -14.387], [-0.232, 1.609, -14.342], [-10.727, 5.746, -14.272], [-4.847, 2.041, -14.368], [-1.919, 5.859, -12.122], [-7.944, 2.397, -12.181], [-12.013, 2.311, -11.776], [-6.013, 5.778, -11.84], [-10.033, 5.842, -11.732], [-4.045, 2.346, -11.817], [-1.998, 3.559, -11.149], [-7.99, 0.108, -11.134], [-3.943, 6.927, -11.143], [-9.939, 3.458, -11.118], [-0.032, 6.946, -10.945], [-6.062, 3.469, -10.99], [-2.012, 3.492, -8.652], [-8.019, 6.981, -8.644], [-4.005, 6.94, -8.648], [-10.012, 3.461, -8.635], [-0.012, 6.95, -8.519], [-6.029, 3.476, -8.552], [-2.027, 1.173, -7.791], [-6.01, 1.145, -7.79], [-12.032, 4.608, -7.794], [-4.009, 4.635, -7.789], [-10.022, 1.158, -7.78], [-8.035, 4.653, -7.794], [-6.02, 1.158, -5.325], [-8.027, 4.634, -5.325], [-2.007, 1.158, -5.325], [-4.013, 4.634, -5.325], [-10.033, 1.158, -5.325], [0.0, 4.634, -5.325], [-4.013, 2.317, -4.506], [-6.02, 5.793, -4.506], [0.0, 2.317, -4.506], [-2.007, 5.793, -4.506], [-8.027, 2.317, -4.506], [-10.033, 5.793, -4.506], [-4.013, 2.317, -2.048], [-6.02, 5.793, -2.048], [0.0, 2.317, -2.048], [-2.007, 5.793, -2.048], [-8.027, 2.317, -2.048], [-10.033, 5.793, -2.048], [-2.007, 3.476, -1.229], [-4.013, 6.951, -1.229], [-10.033, 3.476, -1.229], [0.0, 6.951, -1.229], [-6.02, 3.476, -1.229], [-8.027, 6.951, -1.229], [-2.007, 3.476, 1.229], [-4.013, 6.951, 1.229], [-10.033, 3.476, 1.229], [0.0, 6.951, 1.229], [-6.02, 3.476, 1.229], [-8.027, 6.951, 1.229], [0.0, 4.634, 2.048], [-2.007, 1.158, 2.048], [-8.027, 4.634, 2.048], [-10.033, 1.158, 2.048], [-4.013, 4.634, 2.048], [-6.02, 1.158, 2.048], [0.0, 4.634, 4.506], [-2.007, 1.158, 4.506], [-8.027, 4.634, 4.506], [-10.033, 1.158, 4.506], [-4.013, 4.634, 4.506], [-6.02, 1.158, 4.506], [-10.033, 5.793, 5.325], [0.0, 2.317, 5.325], [-6.02, 5.793, 5.325], [-8.027, 2.317, 5.325], [-2.007, 5.793, 5.325], [-4.013, 2.317, 5.325], [-8.046, 2.313, 7.775], [-6.038, 5.8, 7.776], [-10.028, 5.8, 7.803], [-4.013, 2.324, 7.771], [-1.99, 5.792, 7.799], [-0.001, 2.32, 7.805], [-6.037, 3.467, 8.538], [-10.031, 3.477, 8.628], [-8.03, 0.01, 8.639], [-4.016, 6.946, 8.549], [0.013, 6.955, 8.652], [-2.015, 3.467, 8.629], [-6.035, 3.462, 10.968], [-9.985, 3.465, 11.104], [-8.031, 6.936, 11.122], [-4.041, -0.018, 10.991], [0.046, 6.952, 11.151], [-2.043, 3.467, 11.112], [-9.987, 1.141, 12.092], [-7.95, 4.623, 11.988], [-6.007, 1.164, 11.852], [-12.042, 4.597, 11.91], [-2.034, 1.102, 11.846], [-4.078, 4.633, 11.851], [-7.652, 4.816, 14.435], [-9.778, -0.555, 14.728], [-9.403, 2.756, 14.461], [-4.947, 4.479, 14.374], [-5.41, 1.544, 14.45], [-2.615, 0.825, 14.449], [-9.988, 1.285, 16.665], [0.269, 5.975, 16.746], [-5.64, 6.208, 16.4], [-7.365, 1.348, 16.635], [0.071, 4.234, 14.579], [-7.565, 4.412, 17.037], [-0.587, 1.734, 16.321], [-2.402, 5.273, 15.993], [-10.474, 3.774, 17.832], [-3.755, 0.711, 17.793], [-10.095, -0.147, 18.905], [-1.249, -0.631, 18.98], [-6.459, -0.388, 19.123], [-6.567, 2.67, 19.477], [-2.6, 4.399, 20.34], [-8.436, 4.687, 19.653], [-1.0, 2.492, 19.259], [-3.952, 3.704, 18.125], [-4.231, 2.569, 21.584], [-9.684, 2.385, 20.677], [-4.223, 6.47, 21.189], [-10.459, 5.492, 21.611], [-1.583, 5.117, 22.705], [-7.279, 5.2, 22.108]]}}, {"contact_face": "(110)", "contact_strains_percent": [4.9, -6.4], "area_angstrom2": 83.7, "formula": "Ge96Pd11Sn41", "electron_barrier_eV": 0.73, "hole_barrier_eV": -0.08, "interface_energy_J_per_m2": 0.47, "k_mesh": [4, 2, 1], "largest_force_eV_per_angstrom": 0.058, "relaxation_settled": true, "thickest_mixed_layer_angstrom": 0.0, "contact_atoms": 52, "contact_atoms_over_3.6_angstrom_from_the_semiconductors": 39, "structure_from_the_learned_potential": {"lattice_angstrom": [[0.0, 6.951, 0.0], [-12.04, 0.0, 0.0], [-3.397, -3.464, 42.343]], "species": ["Sn", "Sn", "Sn", "Pd", "Sn", "Sn", "Pd", "Pd", "Sn", "Sn", "Sn", "Sn", "Sn", "Ge", "Ge", "Ge", "Ge", "Ge", "Ge", "Ge", "Ge", "Ge", "Ge", "Ge", "Ge", "Ge", "Ge", "Ge", "Ge", "Ge", "Ge", "Ge", "Ge", "Ge", "Ge", "Ge", "Ge", "Ge", "Ge", "Ge", "Ge", "Ge", "Ge", "Ge", "Ge", "Ge", "Ge", "Ge", "Ge", "Ge", "Ge", "Ge", "Ge", "Ge", "Ge", "Ge", "Ge", "Ge", "Ge", "Ge", "Ge", "Ge", "Ge", "Ge", "Ge", "Ge", "Ge", "Ge", "Ge", "Ge", "Ge", "Ge", "Ge", "Ge", "Ge", "Ge", "Ge", "Ge", "Ge", "Ge", "Ge", "Ge", "Ge", "Ge", "Ge", "Ge", "Ge", "Ge", "Ge", "Ge", "Ge", "Ge", "Ge", "Ge", "Ge", "Ge", "Ge", "Ge", "Ge", "Ge", "Ge", "Ge", "Ge", "Ge", "Ge", "Ge", "Ge", "Ge", "Ge", "Sn", "Pd", "Sn", "Sn", "Sn", "Sn", "Sn", "Pd", "Sn", "Sn", "Sn", "Sn", "Sn", "Sn", "Sn", "Pd", "Pd", "Sn", "Sn", "Sn", "Sn", "Sn", "Sn", "Sn", "Sn", "Pd", "Pd", "Sn", "Sn", "Sn", "Sn", "Sn", "Sn", "Sn", "Sn", "Pd", "Pd", "Sn", "Sn"], "cartesian_positions_angstrom": [[-10.456, 0.227, -17.35], [-4.409, 0.292, -17.192], [-10.109, 3.839, -16.199], [-7.377, 4.546, -15.963], [-4.41, 4.338, -15.775], [-1.206, 4.288, -15.739], [-10.073, 1.443, -15.092], [-2.454, 6.499, -14.877], [-0.642, 1.579, -14.662], [-7.534, 2.143, -14.552], [-4.124, 1.7, -14.435], [-9.222, 6.009, -14.442], [-6.146, 6.283, -14.258], [-2.068, 5.87, -12.327], [-0.028, 2.26, -12.068], [-7.986, 2.29, -11.907], [-9.972, 5.773, -11.878], [-4.024, 2.299, -11.823], [-5.993, 5.828, -11.679], [-1.989, 3.566, -11.248], [-0.053, 6.901, -11.205], [-10.046, 3.421, -11.17], [-3.914, 6.935, -11.005], [-6.027, 3.467, -11.012], [-8.028, 0.017, -10.937], [-1.994, 3.5, -8.722], [-0.013, 6.932, -8.7], [-10.054, 3.46, -8.67], [-3.968, 6.95, -8.568], [-6.009, 3.481, -8.566], [-8.036, 6.964, -8.515], [-0.007, 4.636, -7.808], [-1.972, 1.189, -7.806], [-10.073, 1.157, -7.79], [-3.981, 4.629, -7.779], [-8.048, 4.617, -7.782], [-5.996, 1.156, -7.768], [-6.02, 1.158, -5.325], [-8.027, 4.634, -5.325], [-2.007, 1.158, -5.325], [-4.013, 4.634, -5.325], [-10.033, 1.158, -5.325], [-0.0, 4.634, -5.325], [-4.013, 2.317, -4.506], [-6.02, 5.793, -4.506], [0.0, 2.317, -4.506], [-2.007, 5.793, -4.506], [-8.027, 2.317, -4.506], [-10.033, 5.793, -4.506], [-4.013, 2.317, -2.048], [-6.02, 5.793, -2.048], [-0.0, 2.317, -2.048], [-2.007, 5.793, -2.048], [-8.027, 2.317, -2.048], [-10.033, 5.793, -2.048], [-2.007, 3.476, -1.229], [-4.013, 6.951, -1.229], [-10.033, 3.476, -1.229], [0.0, 6.951, -1.229], [-6.02, 3.476, -1.229], [-8.027, 6.951, -1.229], [-2.007, 3.476, 1.229], [-4.013, 6.951, 1.229], [-10.033, 3.476, 1.229], [-0.0, 6.951, 1.229], [-6.02, 3.476, 1.229], [-8.027, 6.951, 1.229], [0.0, 4.634, 2.048], [-2.007, 1.158, 2.048], [-8.027, 4.634, 2.048], [-10.033, 1.158, 2.048], [-4.013, 4.634, 2.048], [-6.02, 1.158, 2.048], [-0.0, 4.634, 4.506], [-2.007, 1.158, 4.506], [-8.027, 4.634, 4.506], [-10.033, 1.158, 4.506], [-4.013, 4.634, 4.506], [-6.02, 1.158, 4.506], [-10.033, 5.793, 5.325], [0.0, 2.317, 5.325], [-6.02, 5.793, 5.325], [-8.027, 2.317, 5.325], [-2.007, 5.793, 5.325], [-4.013, 2.317, 5.325], [-8.036, 2.328, 7.769], [-4.012, 2.324, 7.778], [-6.007, 5.779, 7.787], [-10.053, 5.791, 7.789], [-0.021, 2.301, 7.8], [-2.0, 5.801, 7.805], [-8.027, 6.957, 8.542], [-10.057, 3.466, 8.608], [-4.011, 0.02, 8.618], [-6.021, 3.449, 8.628], [-2.017, 3.481, 8.646], [0.0, 6.946, 8.708], [-8.004, 0.024, 10.968], [-10.077, 3.438, 11.071], [-4.043, 0.039, 11.08], [-6.02, 3.397, 11.098], [-2.028, 3.484, 11.126], [-12.025, 6.95, 11.229], [-8.045, 4.64, 11.714], [-4.061, 4.678, 11.888], [-9.953, 1.146, 11.988], [-2.033, 1.169, 12.012], [-0.011, 4.592, 12.022], [-6.06, 1.08, 12.096], [-7.839, 5.0, 14.311], [-6.442, 0.359, 14.469], [-4.59, 5.2, 14.459], [-9.034, 1.399, 14.572], [-0.058, 3.901, 14.668], [-2.032, 1.575, 14.718], [-4.821, 2.373, 15.148], [-9.617, 3.742, 15.821], [-2.037, 5.837, 15.93], [-10.575, 6.278, 16.076], [-7.105, 6.742, 16.964], [-7.587, 3.071, 17.44], [-1.612, 3.004, 17.594], [-10.808, 3.278, 18.21], [-4.678, 3.189, 18.014], [-8.984, 5.361, 18.387], [-2.913, 5.275, 18.485], [-10.877, 0.388, 18.883], [-4.814, 0.266, 18.762], [-7.98, 0.949, 19.66], [-1.813, 0.646, 19.438], [-7.143, 4.517, 20.294], [-1.072, 4.454, 20.349], [-10.107, 4.802, 20.991], [-4.118, 4.832, 20.976], [-11.972, -0.168, 21.418], [-6.012, -0.082, 21.29], [-10.126, 1.895, 21.776], [-4.075, 1.848, 21.544], [-6.973, 2.334, 22.456], [-1.115, 2.169, 22.311], [-7.915, 6.034, 23.148], [-1.928, 6.017, 23.133], [-10.928, 6.359, 24.16], [-4.961, 6.339, 23.892], [-8.908, 1.391, 24.152], [-3.067, 1.402, 24.154], [-10.923, 3.229, 24.585], [-4.876, 3.417, 24.739]]}, "structure_relaxed_in_r2scan": {"lattice_angstrom": [[0.0, 6.951, 0.0], [-12.04, 0.0, 0.0], [-3.456, -3.528, 42.364]], "species": ["Sn", "Sn", "Sn", "Pd", "Sn", "Sn", "Pd", "Pd", "Sn", "Sn", "Sn", "Sn", "Sn", "Ge", "Ge", "Ge", "Ge", "Ge", "Ge", "Ge", "Ge", "Ge", "Ge", "Ge", "Ge", "Ge", "Ge", "Ge", "Ge", "Ge", "Ge", "Ge", "Ge", "Ge", "Ge", "Ge", "Ge", "Ge", "Ge", "Ge", "Ge", "Ge", "Ge", "Ge", "Ge", "Ge", "Ge", "Ge", "Ge", "Ge", "Ge", "Ge", "Ge", "Ge", "Ge", "Ge", "Ge", "Ge", "Ge", "Ge", "Ge", "Ge", "Ge", "Ge", "Ge", "Ge", "Ge", "Ge", "Ge", "Ge", "Ge", "Ge", "Ge", "Ge", "Ge", "Ge", "Ge", "Ge", "Ge", "Ge", "Ge", "Ge", "Ge", "Ge", "Ge", "Ge", "Ge", "Ge", "Ge", "Ge", "Ge", "Ge", "Ge", "Ge", "Ge", "Ge", "Ge", "Ge", "Ge", "Ge", "Ge", "Ge", "Ge", "Ge", "Ge", "Ge", "Ge", "Ge", "Ge", "Sn", "Pd", "Sn", "Sn", "Sn", "Sn", "Sn", "Pd", "Sn", "Sn", "Sn", "Sn", "Sn", "Sn", "Sn", "Pd", "Pd", "Sn", "Sn", "Sn", "Sn", "Sn", "Sn", "Sn", "Sn", "Pd", "Pd", "Sn", "Sn", "Sn", "Sn", "Sn", "Sn", "Sn", "Sn", "Pd", "Pd", "Sn", "Sn"], "cartesian_positions_angstrom": [[-10.387, 0.253, -17.243], [-4.37, 0.358, -17.175], [-10.071, 3.844, -16.137], [-7.352, 4.518, -15.972], [-4.391, 4.371, -15.768], [-1.147, 4.328, -15.643], [-10.134, 1.472, -14.987], [-2.478, 6.492, -14.853], [-0.698, 1.585, -14.628], [-7.561, 2.146, -14.541], [-4.14, 1.729, -14.401], [-9.225, 6.023, -14.409], [-6.185, 6.258, -14.239], [-2.069, 5.868, -12.297], [-0.03, 2.266, -12.016], [-7.991, 2.302, -11.885], [-9.979, 5.796, -11.842], [-4.035, 2.302, -11.785], [-6.003, 5.831, -11.659], [-1.997, 3.569, -11.236], [-0.061, 6.901, -11.186], [-10.043, 3.43, -11.16], [-3.923, 6.93, -11.004], [-6.033, 3.469, -11.001], [-8.027, 0.028, -10.925], [-1.998, 3.501, -8.706], [-0.015, 6.93, -8.678], [-10.058, 3.456, -8.658], [-3.972, 6.95, -8.557], [-6.011, 3.481, -8.553], [-8.034, 6.963, -8.502], [-0.007, 4.629, -7.81], [-1.976, 1.186, -7.808], [-10.069, 1.152, -7.791], [-3.986, 4.626, -7.783], [-8.049, 4.614, -7.787], [-5.997, 1.154, -7.769], [-6.02, 1.158, -5.325], [-8.027, 4.634, -5.325], [-2.007, 1.158, -5.325], [-4.013, 4.634, -5.325], [-10.033, 1.158, -5.325], [0.0, 4.634, -5.325], [-4.013, 2.317, -4.506], [-6.02, 5.793, -4.506], [0.0, 2.317, -4.506], [-2.007, 5.793, -4.506], [-8.027, 2.317, -4.506], [-10.033, 5.793, -4.506], [-4.013, 2.317, -2.048], [-6.02, 5.793, -2.048], [0.0, 2.317, -2.048], [-2.007, 5.793, -2.048], [-8.027, 2.317, -2.048], [-10.033, 5.793, -2.048], [-2.007, 3.476, -1.229], [-4.013, 6.951, -1.229], [-10.033, 3.476, -1.229], [0.0, 6.951, -1.229], [-6.02, 3.476, -1.229], [-8.027, 6.951, -1.229], [-2.007, 3.476, 1.229], [-4.013, 6.951, 1.229], [-10.033, 3.476, 1.229], [0.0, 6.951, 1.229], [-6.02, 3.476, 1.229], [-8.027, 6.951, 1.229], [0.0, 4.634, 2.048], [-2.007, 1.158, 2.048], [-8.027, 4.634, 2.048], [-10.033, 1.158, 2.048], [-4.013, 4.634, 2.048], [-6.02, 1.158, 2.048], [0.0, 4.634, 4.506], [-2.007, 1.158, 4.506], [-8.027, 4.634, 4.506], [-10.033, 1.158, 4.506], [-4.013, 4.634, 4.506], [-6.02, 1.158, 4.506], [-10.033, 5.793, 5.325], [0.0, 2.317, 5.325], [-6.02, 5.793, 5.325], [-8.027, 2.317, 5.325], [-2.007, 5.793, 5.325], [-4.013, 2.317, 5.325], [-8.035, 2.331, 7.771], [-4.013, 2.325, 7.776], [-6.007, 5.783, 7.791], [-10.053, 5.795, 7.793], [-0.018, 2.304, 7.802], [-1.998, 5.801, 7.811], [-8.027, 6.957, 8.531], [-10.054, 3.467, 8.591], [-4.009, 0.019, 8.6], [-6.019, 3.45, 8.606], [-2.018, 3.476, 8.624], [0.002, 6.948, 8.692], [-8.016, 0.024, 10.964], [-10.072, 3.444, 11.051], [-4.055, 0.026, 11.062], [-6.018, 3.389, 11.074], [-2.031, 3.479, 11.104], [-12.032, 6.957, 11.215], [-8.039, 4.629, 11.68], [-4.059, 4.657, 11.853], [-9.966, 1.153, 11.95], [-2.048, 1.159, 11.962], [-0.013, 4.595, 11.959], [-6.068, 1.076, 12.042], [-7.782, 4.978, 14.273], [-6.435, 0.388, 14.445], [-4.598, 5.23, 14.415], [-9.009, 1.434, 14.503], [-0.032, 3.912, 14.594], [-1.994, 1.584, 14.666], [-4.825, 2.413, 15.109], [-9.604, 3.771, 15.787], [-1.999, 5.849, 15.885], [-10.499, 6.306, 16.002], [-7.078, 6.774, 16.928], [-7.589, 3.07, 17.389], [-1.604, 3.055, 17.547], [-10.802, 3.274, 18.191], [-4.71, 3.237, 18.05], [-8.959, 5.38, 18.334], [-2.899, 5.324, 18.457], [-10.918, 0.366, 18.794], [-4.804, 0.33, 18.767], [-8.004, 0.858, 19.643], [-1.8, 0.69, 19.374], [-7.202, 4.468, 20.328], [-1.106, 4.465, 20.356], [-10.135, 4.778, 20.99], [-4.14, 4.819, 20.946], [-12.023, -0.163, 21.395], [-6.018, -0.128, 21.3], [-10.164, 1.863, 21.776], [-4.088, 1.832, 21.584], [-6.942, 2.321, 22.522], [-1.124, 2.173, 22.353], [-7.892, 5.988, 23.156], [-1.872, 5.999, 23.237], [-10.905, 6.333, 24.177], [-4.953, 6.319, 23.935], [-8.896, 1.347, 24.148], [-3.075, 1.376, 24.232], [-10.91, 3.188, 24.601], [-4.906, 3.394, 24.789]]}}], "notes_on_the_results": {"notes": ["at hole barriers under 0.02 eV the Fermi level is inside r²SCAN's own valence band, whose holes may hold the barrier up", "the search could add or remove atoms at the chemical potentials given, as if from a reservoir, and the interface energy includes what that gained; had the two crystals been their only source, with pure elements left over, the same cells would give 0.52 J/m², or less if those elements reacted in turn", "in cell 1 the thin contact has sheared, changed its structure or lost its order, as most atoms in its middle have left its crystal's sites, and the interface energy includes what that gained"]}, "run_times": ["structure search with the learned potential PET-MAD, 2 runs (140 to 142 atoms): 498 to 835 s each on 16 vCPUs (AMD EPYC).", "r²SCAN relaxation in our DFT code (140 atoms): 516 s on 16 vCPUs (Intel Xeon).", "r²SCAN single point in our DFT code (140 atoms): 1,166 s on 16 vCPUs (Intel Xeon).", "structure search with the learned potential PET-MAD, 2 runs (148 atoms): 724 to 738 s each on 16 vCPUs (Intel Xeon).", "r²SCAN relaxation of a contact's cell in our DFT code (148 atoms): 155 s on 32 vCPUs (Intel Xeon).", "r²SCAN single point of a contact's cell in our DFT code (148 atoms): 181 s on 32 vCPUs (Intel Xeon).", "r²SCAN single point of the bulk semiconductor in our DFT code (2 atoms): 5 s on 16 vCPUs (Intel Xeon).", "r²SCAN single points of the bulk references in our DFT code (2 atoms): 3 s on 16 vCPUs (AMD EPYC).", "r²SCAN single points of the bulk references in our DFT code, 3 runs (1 to 10 atoms): 3 to 10 s each on 8 vCPUs (AMD EPYC)."]}